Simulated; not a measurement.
{"formula": "CuHg2GaTe4", "space_group": "I-42m", "property": "Bader charges", "method": {"name": "r²SCAN+rVV10, with Bader's analysis of the density", "program": "our DFT code", "known_error": "In our tests on over 100 crystals, our DFT code's and VASP's mean charges of an element differed by 0.01 e in the median, and by about 0.3 e at most, in perchlorates, where our DFT code's match a calculation with all the electrons."}, "notes": ["A Bader charge is not an oxidation state: in a salt it's usually smaller, and in an alloy it also counts how the atoms share the space.", "Our own script averages the atoms' charges, and gives any maximum of the density on a bond between two like atoms of a non-metal or metalloid to those atoms.", "The values leave out spin–orbit coupling.", "The remaining notes are on the crystal's structure and ground state.", "r²SCAN+rVV10 puts Cu's and Ag's filled d levels too high, so such a compound's gap is typically 0.6 to 1.1 eV too narrow, and can close."], "caution": "The crystal's structure or ground state is in some doubt; see the notes after the results.", "structure": {"cell": {"a": 6.215, "c": 12.687}, "sites": [["Cu", "2a", 0, 0, 0], ["Hg", "4d", 0, 0.5, 0.25], ["Ga", "2b", 0, 0, 0.5], ["Te", "8i", 0.245, 0.245, 0.1118]], "relaxed_in": "r²SCAN+rVV10", "starting_structure": "a calculated one, made by putting other elements into a structure from the Materials Project or the Crystallography Open Database and relaxing it with the learned potential PET-OMat"}, "values": {"mean_charges_e": {"Cu": 0.23, "Hg": 0.14, "Ga": 0.7, "Te": -0.3}, "mean_basin_volumes_Å3": {"Cu": 17.4, "Hg": 29.1, "Ga": 18.7, "Te": 37.7}}, "ground_state": {"method": "r²SCAN+rVV10", "program": "our DFT code", "energy_above_hull_meV_per_atom": 13, "magnetic_order": "none"}, "notes_on_the_results": {"notes": ["The remaining notes are on the crystal's structure and ground state.", "Another structure of this formula, one from Alexandria in space group I-4, lies 13 meV per atom below the crystal."]}, "run_times": {"this_property": ["Our DFT code, r²SCAN+rVV10 single point with Bader charges (8 atoms, 392 k-points): 30 s on 4 vCPUs (AMD EPYC)."]}}